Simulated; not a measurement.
{"formula": "V6CrCo", "space_group": "Pm-3", "property": "magnetic ordering temperature, exchange couplings and magnons", "method": {"name": "r²SCAN linear response, with a classical Monte Carlo", "program": "The DFT code and UppASD 6.0.2"}, "notes": ["The spins are turned slightly, with all the electrons free to relax, and the energy is mapped on E = −Σ J e·e over pairs of unit vectors, so a positive J favours parallel spins.", "The response is on a k-mesh of 432 points, with 172 empty bands and a smearing of 0.1 eV.", "The Curie–Weiss temperature is much rougher than an ordering temperature, and can have the wrong sign where couplings compete.", "A coupling's neighbours are the number of such pairs that an atom of its first site has, on average.", "The remaining notes are on the crystal's structure and ground state.", "r²SCAN puts the magnetic metals Cr, Fe and Co too low in energy beside many of their compounds, so one that has been made can seem unstable, most of all where that element is among its competing phases.", "r²SCAN can give a metal moments that are too large, or that the real one lacks, and can choose the wrong order."], "caution": "Some of these results are doubtful; see the notes after them.", "values": {"neel_temperature_K": 109, "mean_field_temperature_K": 170, "curie_weiss_temperature_K": 136, "model_keeps_the_order": true, "magnon_bandwidth_meV": 151, "fastest_magnon_speed_km_per_s": 19, "slowest_magnon_speed_km_per_s": 15, "mean_spins_with_what_they_induce_μB": {"Cr": 1.22}, "chief_couplings": [{"pair": "Cr–Cr", "distance_Å": 4.66, "neighbours": 6, "spins": "33% opposed", "J_meV": 9.1}, {"pair": "Cr–Cr", "distance_Å": 6.59, "neighbours": 12, "spins": "67% opposed", "J_meV": {"from": -2.3, "to": -1.7}}, {"pair": "Cr–Cr", "distance_Å": 8.07, "neighbours": 8, "spins": "opposed", "J_meV": -1.0}, {"pair": "Cr–Cr", "distance_Å": 9.32, "neighbours": 6, "spins": "parallel", "J_meV": {"from": 1.6, "to": 2.5}}, {"pair": "Cr–Cr", "distance_Å": 10.42, "neighbours": 24, "spins": "33% opposed", "J_meV": {"from": -0.2, "to": 0.6}}, {"pair": "Cr–Cr", "distance_Å": 13.98, "neighbours": 30, "spins": "33% opposed", "J_meV": {"from": -0.6, "to": 0.0}}]}, "structure": {"cell": {"a": 4.659}, "sites": [["V", "6f", 0.2519, 0, 0.5], ["Cr", "1a", 0, 0, 0], ["Co", "1b", 0.5, 0.5, 0.5]], "relaxed_in": "r²SCAN", "starting_structure": "a calculated one from the Alexandria database"}, "ground_state": {"method": "r²SCAN", "program": "dft", "energy_above_hull_meV_per_atom": 40, "magnetic_order": "antiferromagnetic"}, "notes_on_the_results": {"notes": ["In this calculation it is a metal. The moment on V (0.10 μB) counts as induced, and not as a spin.", "All of one atom's couplings add up to: Cr +49.2 meV. In such a sum each counts as positive where it favours this order. The model fades them out between 7 and 14 Å, and each sum is of the faded ones, though the chief couplings are given whole. Pairs that the crystal's symmetry relates have different couplings in this order, which no Heisenberg model on a rigid lattice would give. The couplings are therefore averaged for all but the magnons, and then add up to: Cr +43.8 meV. In the model, parallel spins lie 4.3 meV per spin above this order, with the structure held.", "This order isn't quite stable in the model, but cooling it in UppASD finds nothing that is lower by a thousandth of its energy.", "Couplings that oppose this order cancel 39% of those that favour it. The Monte Carlo's figure is sensitive to errors in that share.", "The magnons are from linear spin-wave theory without anisotropy. The higher magnons would be broadened by the electrons' spin flips."]}, "run_times": {"this_property": ["r²SCAN single point (16 atoms, 64 k-points, spin-polarised, light settings): 20 s on 4 vCPUs (AMD EPYC).", "r²SCAN single point with exchange couplings (16 atoms, 432 k-points, spin-polarised): 25 min on 16 vCPUs (AMD EPYC).", "UppASD, classical Heisenberg Monte Carlo temperature scan with the model's ground state and spin waves (2 spins and 122 couplings per cell, supercells of some thousands of spins): 24 s on 16 vCPUs (Intel Xeon).", "Together these used 6.7 vCPU-hours."]}}